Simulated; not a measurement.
{"formula": "NpRhIr2B2", "space_group": "Cmmm", "property": "Mössbauer parameters", "of": {"nucleus": "193Ir"}, "method": {"name": "r²SCAN", "program": "dft", "known_error": "These runs use the DFT code's usual PAW data, as the ground state did."}, "notes": ["The hyperfine field rests on the calculated magnetic order, leaves out its orbital and dipolar parts, which can be as large, and isn't given as a value. It has hardly been tested at this nucleus, and may be several times off.", "Spin–orbit coupling is left out, which can move the gradients at and beside Np and Ir. In our tests it moved some heavy elements' by next to nothing, and Bi's in Bi₂Se₃ by over half.", "The gradients are those of the magnetic state, whose order, uneven filling of the orbitals or slight distortion can give a site a gradient or an asymmetry that the structure's symmetry forbids.", "Where the asymmetry is near 1, the signs and Vzz's axis say little.", "The remaining notes are on the crystal's structure and ground state.", "A partly filled 5f shell has several states in r²SCAN, and a calculation can end in one that is up to 0.1 eV per atom above the lowest, with another gap and another ranking of the magnetic orders. In our tests, r²SCAN's volumes for metals with moments on uranium, plutonium or americium ran from 6% too small to 15% too large.", "The ground state's moments on neptunium are the spins alone, without the orbital moments that spin–orbit coupling brings. The real moments on neptunium, and their order, may be quite different, and in many such metals they vanish.", "DFT can miss strong correlation in the 5f bands of neptunium, so the real states at the Fermi level may be quite different.", "r²SCAN can give a metal moments that are too large, or that the real one lacks, and can choose the wrong order."], "caution": "The crystal's structure or ground state is in some doubt; see the notes after the results.", "values": {"sites": {"Ir": {"isomer_shift_mm_per_s": 0.15, "quadrupole_splitting_mm_per_s": 1.96, "Vzz_1e21_V_per_m2": 11.4, "asymmetry": 0.86, "Vzz_axis": "along c", "contact_hyperfine_field_T": null}}}, "structure": {"cell": {"a": 5.518, "b": 9.505, "c": 3.075}, "sites": [["Np", "2a", 0, 0, 0], ["Rh", "2c", 0.5, 0, 0.5], ["Ir", "4f", 0.25, 0.25, 0.5], ["B", "4i", 0, 0.3337, 0]], "relaxed_in": "r²SCAN", "starting_structure": "a guess, made by putting other elements into another crystal's structure, and relaxing or resizing it with learned potentials"}, "ground_state": {"method": "r²SCAN", "program": "dft", "energy_above_hull_meV_per_atom": 0, "magnetic_order": "ferromagnetic", "kind_of_order_is_decided_in_this_method": false}, "notes_on_the_results": {"notes": ["The parameters are for atoms at rest. Velocities are for the γ ray of 73 keV. The splitting has the sign of eQVzz, for the ground level's tabulated quadrupole moment Q of +751 mb (Stone, IAEA, INDC(NDS)-0833, 2021).", "At Ir the calculation gives a contact hyperfine field of −32.9 T, counted as positive along the crystal's net spin moment.", "By Löwdin's projections in the DFT code, Ir's d orbitals hold 7.80 electrons, and dxy + dx²−y² − (dxz + dyz)/2 − dz² is +0.07, with z along the axis of Vzz. These counts move charge from anions to cations, so they compare only between sites with like neighbours, and to about 0.03 electron. A positive imbalance makes Vzz more positive, but uneven p orbitals, which aren't counted, often outweigh it.", "The isomer shift is against Ir metal, from the density at the nucleus by a straight line that is fitted to the measured shifts of 7 sites. So few sites make the known error itself unsure, and five of them are complex ions, which we calculated in salts of our own choice.", "The remaining notes are on the crystal's structure and ground state.", "The magnetic order is undecided, since the lowest states are too close to rank with confidence."]}, "run_times": {"this_property": ["r²SCAN single point with electric field gradients (6 atoms, 4,860 k-points, spin-polarised): 1.7 min on 16 vCPUs (Intel Xeon).", "r²SCAN single point with electric field gradients on a coarser k-mesh as a check (6 atoms, 2,304 k-points, spin-polarised): 75 s on 4 vCPUs (Intel Xeon).", "r²SCAN single point (6 atoms, 1,080 k-points, spin-polarised): 53 s on 4 vCPUs (AMD EPYC).", "Together these used 36 vCPU-minutes."]}}